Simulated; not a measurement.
{"material": "amorphous Mg₀.₆La₀.₄O₁.₂ on monolayer MoSe₂", "family": "amorphous insulators on monolayer channels", "design": {"channel": "MoSe2", "host": "Mg", "guest": "La", "share": 0.4, "nitrogen": 0}, "what": "one periodic stack of amorphous Mg₀.₆La₀.₄O₁.₂ and monolayer MoSe₂, with two interfaces", "formula": "La24Mg36Mo12H8O76Se24", "method": "A stack is periodic, with one perfect trigonal prismatic sheet of 12 formula units between the two faces of a film of the insulator. The film was melted and quenched alone by the learned potential PET-MAD, with every mass set to 25 u, and four hydrogens on each face, which extra anions balance (two H₂O in an oxide). Restraints kept it within 21 Å, the anions apart, and each hydrogen on an anion near its face. That potential, with D3's dispersion, laid the sheet on the film and set the stack's height. Then r²SCAN+rVV10 relaxed its atoms for up to about eight steps at Γ, and r²SCAN at one other k-point lined up the sheet and the film's middle by the potentials at their atoms. The insulator's edges are medians over 6 cells of the glass alone, which PET-MAD quenched and r²SCAN relaxed. They are from PBE0 with 1/ε∞ of exact exchange, in one snapshot of PET-MAD's zero-point and 300 K vibrations. The sheet is cut from the 2H crystal, as r²SCAN+rVV10 relaxes that. Its edges are the free sheet's in HSE06, each moved as spin–orbit coupling moves r²SCAN's. The code is our DFT code, but for the crystal, the spin–orbit shifts and the glass's ε∞, which are VASP's.", "check_against_measurements": {"summary": "This method failed its check, against 20 barriers for holes by photoemission on MoS₂ and WS₂ of one or more layers. A change of insulator was 1.31 eV off (root mean square), where 0.5 was allowed and predicting no change gives 1.28. The values were 1.0 eV off, and the worst, one each of TiO₂ and ZnO, 2.5 eV. Three changes of channel on silica were 0.95 eV off, against 0.57. Six conduction edges by internal photoemission were from 0.4 eV too low to 1.4 eV too high. These figures are from before hydrogen was tethered to the anions in the melt. The channel's gap, which the barrier for electrons subtracts, is unchecked, as are the density, the permittivity and the bonds.", "properties": {}}, "caveats": ["The barriers rest on the dipoles of the film's faces, which the potential and the assumed amount of hydrogen set, and the standard errors leave that out. The potential feels no long-range field, and nothing keeps a film unpolarised. So a stack's barriers are for the film's middle, between faces whose own can differ by 2 eV. An insulator that is grown on a sheet may meet it quite differently, and its screening of the sheet's gap isn't included.", "A stack has a gap if r²SCAN gives it over 0.3 eV at its one k-point. The others are averaged in, and the mean is unsound if they are the majority.", "By our own rule, a cell is partly crystallised if its cations' strongest Bragg peak is over half a perfect crystal's. Glassy ones have 0.15 to 0.4 of it, and some lie between.", "The hybrid's gaps of these glasses can miss those of real films by about 2 eV either way. Silica's is 9.9 eV against a measured 8.9 (Afanas'ev and Stesmans, 2000).", "The quick quench leaves defects in some films, such as molecules of water, or silicon with under four anions."], "this_stack": {"electron_barrier_ev": 2.511, "hole_barrier_ev": 1.081, "r2scan_gap_at_one_k_point_ev": 1.322}, "mean_of_all_stacks": {"electron_barrier_ev": 3.105, "hole_barrier_ev": 0.489, "percent_with_a_gap": 100.0}, "partly_crystallised": false, "strongest_bragg_peak_of_the_cations": 0.358, "closest_pair_across_without_hydrogen": {"atoms": "Se–O", "angstrom": 3.06}, "hydrogens_on_no_anion": 0, "oxygens_with_two_or_more_hydrogens": 0, "quench_ps": 15.3, "structure_from_learned_potential": {"lattice_angstrom": [[11.46, 0.0, 0.0], [-5.73, 9.924, 0.0], [0.0, 0.0, 25.418]], "sites_fractional": [["Mo", 0.135, 0.6426, 0.0583], ["Se", 0.8007, 0.31, 0.9928], ["Se", 0.8023, 0.3106, 0.1221], ["Mo", 0.3009, 0.9754, 0.0584], ["Se", 0.9683, 0.6422, 0.993], ["Se", 0.9686, 0.6427, 0.1236], ["Mo", 0.1349, 0.143, 0.0581], ["Se", 0.8014, 0.8092, 0.994], ["Se", 0.8022, 0.8102, 0.1241], ["Mo", 0.2999, 0.4737, 0.0589], ["Se", 0.9686, 0.1427, 0.9924], ["Se", 0.9685, 0.1439, 0.1234], ["Mo", 0.4689, 0.8105, 0.0597], ["Se", 0.1359, 0.4767, 0.9929], ["Se", 0.133, 0.4741, 0.1225], ["Mo", 0.4657, 0.309, 0.0588], ["Se", 0.1346, 0.9754, 0.9931], ["Se", 0.1339, 0.9761, 0.1228], ["Mo", 0.6355, 0.6434, 0.0596], ["Se", 0.3008, 0.3089, 0.9929], ["Se", 0.2994, 0.3079, 0.1238], ["Mo", 0.8024, 0.9766, 0.0587], ["Se", 0.4668, 0.6414, 0.9957], ["Se", 0.4673, 0.6421, 0.1242], ["Mo", 0.6354, 0.1429, 0.0585], ["Se", 0.3035, 0.8097, 0.9935], ["Se", 0.3008, 0.8099, 0.1238], ["Mo", 0.8022, 0.4771, 0.0586], ["Se", 0.4675, 0.1422, 0.9941], ["Se", 0.4682, 0.1436, 0.1228], ["Mo", 0.968, 0.8085, 0.0585], ["Se", 0.6331, 0.475, 0.995], ["Se", 0.6346, 0.476, 0.124], ["Mo", 0.9683, 0.3092, 0.0573], ["Se", 0.6351, 0.9764, 0.9942], ["Se", 0.6369, 0.9777, 0.1245], ["O", 0.2103, 0.3405, 0.6665], ["O", 0.8263, 0.8698, 0.2612], ["O", 0.0427, 0.3097, 0.329], ["O", 0.5615, 0.2523, 0.87], ["O", 0.4686, 0.8486, 0.5497], ["O", 0.2536, 0.5387, 0.553], ["Mg", 0.4285, 0.578, 0.3282], ["Mg", 0.652, 0.1352, 0.8442], ["La", 0.8285, 0.5568, 0.3738], ["O", 0.5575, 0.7186, 0.3757], ["O", 0.9542, 0.0371, 0.3719], ["Mg", 0.1093, 0.4926, 0.2911], ["La", 0.2614, 0.7478, 0.5957], ["Mg", 0.6436, 0.5901, 0.5389], ["Mg", 0.8191, 0.9118, 0.7672], ["Mg", 0.3424, 0.3262, 0.7237], ["O", 0.6706, 0.8459, 0.7069], ["O", 0.9193, 0.4087, 0.559], ["O", 0.2677, 0.0649, 0.8262], ["Mg", 0.1573, 0.7707, 0.4545], ["La", 0.8492, 0.1082, 0.4295], ["O", 0.7695, 0.1037, 0.5256], ["La", 0.9558, 0.786, 0.842], ["Mg", 0.1563, 0.9604, 0.5768], ["La", 0.611, 0.8619, 0.6204], ["La", 0.4852, 0.4607, 0.4291], ["O", 0.3974, 0.7305, 0.6597], ["O", 0.7995, 0.1442, 0.8861], ["O", 0.9799, 0.5045, 0.3386], ["La", 0.899, 0.0819, 0.2792], ["O", 0.7997, 0.2778, 0.4144], ["O", 0.6984, 0.9932, 0.7956], ["O", 0.5391, 0.3953, 0.5261], ["Mg", 0.5767, 0.998, 0.5026], ["Mg", 0.9963, 0.8712, 0.281], ["O", 0.2354, 0.9159, 0.6362], ["O", 0.1118, 0.0822, 0.2776], ["O", 0.9954, 0.8961, 0.7568], ["O", 0.5282, 0.1344, 0.4838], ["O", 0.7271, 0.1039, 0.3266], ["O", 0.1686, 0.6088, 0.2303], ["O", 0.3471, 0.6594, 0.8375], ["La", 0.8445, 0.4669, 0.6436], ["O", 0.4713, 0.3797, 0.6589], ["Mg", 0.1322, 0.1868, 0.4913], ["Mg", 0.8384, 0.743, 0.6136], ["O", 0.5934, 0.5293, 0.334], ["O", 0.9447, 0.116, 0.7417], ["Mg", 0.7451, 0.9605, 0.8695], ["O", 0.8343, 0.0813, 0.6283], ["La", 0.4716, 0.8384, 0.7629], ["O", 0.4541, 0.3342, 0.2375], ["Mg", 0.4215, 0.0985, 0.7772], ["O", 0.1278, 0.8907, 0.4098], ["La", 0.3067, 0.0945, 0.2404], ["Mg", 0.9142, 0.0563, 0.5554], ["O", 0.2787, 0.624, 0.3296], ["O", 0.1422, 0.7733, 0.8658], ["O", 0.707, 0.6878, 0.7899], ["Mg", 0.076, 0.3834, 0.5349], ["O", 0.0924, 0.2308, 0.5651], ["Mg", 0.3112, 0.4724, 0.8147], ["Mg", 0.9353, 0.8229, 0.5075], ["O", 0.1098, 0.8027, 0.5283], ["Mg", 0.4075, 0.2032, 0.5058], ["O", 0.7522, 0.6077, 0.8843], ["O", 0.499, 0.0411, 0.7185], ["Mg", 0.6959, 0.7308, 0.3126], ["O", 0.0763, 0.6174, 0.6482], ["O", 0.2987, 0.2367, 0.455], ["La", 0.9768, 0.2099, 0.8293], ["Mg", 0.1668, 0.6468, 0.8233], ["La", 0.1917, 0.5195, 0.7026], ["O", 0.7634, 0.2822, 0.7921], ["O", 0.241, 0.1219, 0.7093], ["O", 0.8498, 0.2613, 0.2432], ["La", 0.0831, 0.7856, 0.7099], ["O", 0.3014, 0.1499, 0.5717], ["La", 0.5622, 0.1416, 0.3797], ["La", 0.726, 0.3422, 0.4888], ["Mg", 0.2466, 0.9417, 0.3514], ["O", 0.8089, 0.7449, 0.448], ["O", 0.6785, 0.23, 0.6337], ["Mg", 0.3919, 0.6776, 0.5059], ["O", 0.6785, 0.3103, 0.3135], ["La", 0.0478, 0.117, 0.664], ["O", 0.9687, 0.0081, 0.4883], ["O", 0.8398, 0.6529, 0.6769], ["O", 0.9303, 0.3746, 0.7018], ["Mg", 0.6035, 0.6373, 0.8566], ["La", 0.6788, 0.4402, 0.8103], ["Mg", 0.8042, 0.2101, 0.5882], ["O", 0.9685, 0.9251, 0.592], ["Mg", 0.6569, 0.1649, 0.2637], ["O", 0.0656, 0.3061, 0.4629], ["La", 0.1853, 0.2036, 0.3605], ["O", 0.2252, 0.7234, 0.7515], ["O", 0.21, 0.2686, 0.8041], ["O", 0.4015, 0.9175, 0.3562], ["O", 0.6324, 0.3829, 0.4199], ["O", 0.4609, 0.4581, 0.8507], ["O", 0.8323, 0.6334, 0.5526], ["La", 0.7512, 0.1427, 0.7161], ["La", 0.3599, 0.8075, 0.2697], ["O", 0.5966, 0.7871, 0.8881], ["O", 0.1023, 0.4548, 0.8011], ["O", 0.882, 0.7553, 0.3382], ["O", 0.5206, 0.7035, 0.2673], ["Mg", 0.8549, 0.3077, 0.3318], ["O", 0.3117, 0.4278, 0.3759], ["Mg", 0.1404, 0.0789, 0.7784], ["O", 0.535, 0.6387, 0.4927], ["Mg", 0.3699, 0.2659, 0.8377], ["La", 0.1284, 0.492, 0.4049], ["Mg", 0.5391, 0.3566, 0.3053], ["O", 0.2951, 0.7085, 0.4486], ["Mg", 0.9352, 0.437, 0.7734], ["O", 0.9898, 0.5776, 0.4546], ["La", 0.3387, 0.3828, 0.5895], ["La", 0.4301, 0.1473, 0.653], ["O", 0.3875, 0.5237, 0.7423], ["O", 0.464, 0.9879, 0.8273], ["O", 0.6152, 0.9287, 0.44], ["O", 0.4754, 0.037, 0.244], ["Mg", 0.9749, 0.6018, 0.529], ["O", 0.9266, 0.5958, 0.7892], ["O", 0.6456, 0.6848, 0.6068], ["O", 0.4811, 0.2933, 0.7676], ["O", 0.914, 0.9756, 0.8436], ["Mg", 0.656, 0.7761, 0.441], ["O", 0.1816, 0.8798, 0.2795], ["Mg", 0.3023, 0.9421, 0.8653], ["Mg", 0.9516, 0.8766, 0.3998], ["O", 0.3759, 0.1676, 0.3333], ["Mg", 0.4461, 0.8002, 0.3957], ["La", 0.6071, 0.615, 0.7057], ["H", 0.4917, 0.3978, 0.2092], ["H", 0.538, 0.6858, 0.2321], ["H", 0.1095, 0.6165, 0.2059], ["H", 0.8797, 0.3192, 0.213], ["H", 0.7479, 0.5756, 0.9197], ["H", 0.5677, 0.7739, 0.9242], ["H", 0.5654, 0.2635, 0.9076], ["H", 0.4089, 0.7052, 0.8661]]}, "structure_after_r2scan": {"lattice_angstrom": [[11.46, 0.0, 0.0], [-5.73, 9.924, 0.0], [0.0, 0.0, 25.418]], "sites_fractional": [["Mo", 0.1, 0.609, 0.0573], ["Se", 0.7653, 0.2762, 0.9903], ["Se", 0.7649, 0.2766, 0.1213], ["Mo", 0.2648, 0.9419, 0.0568], ["Se", 0.9344, 0.6105, 0.9925], ["Se", 0.932, 0.6077, 0.1229], ["Mo", 0.0982, 0.1093, 0.0573], ["Se", 0.7678, 0.7779, 0.9928], ["Se", 0.7646, 0.7759, 0.1235], ["Mo", 0.2643, 0.4418, 0.0565], ["Se", 0.9319, 0.1086, 0.991], ["Se", 0.9325, 0.1107, 0.1229], ["Mo", 0.4326, 0.7771, 0.0581], ["Se", 0.0981, 0.4424, 0.9906], ["Se", 0.0972, 0.4396, 0.1216], ["Mo", 0.4303, 0.2761, 0.056], ["Se", 0.0971, 0.9417, 0.9918], ["Se", 0.0991, 0.9434, 0.1231], ["Mo", 0.5988, 0.6106, 0.0571], ["Se", 0.263, 0.275, 0.9907], ["Se", 0.2651, 0.2763, 0.1222], ["Mo", 0.7664, 0.9435, 0.0578], ["Se", 0.4314, 0.6101, 0.992], ["Se", 0.4308, 0.6082, 0.1227], ["Mo", 0.5989, 0.1106, 0.0567], ["Se", 0.2668, 0.7757, 0.9918], ["Se", 0.2656, 0.777, 0.1229], ["Mo", 0.765, 0.4427, 0.0569], ["Se", 0.4301, 0.1076, 0.9908], ["Se", 0.4323, 0.1114, 0.1211], ["Mo", 0.9321, 0.7758, 0.0582], ["Se", 0.5971, 0.443, 0.9918], ["Se", 0.5978, 0.4425, 0.1218], ["Mo", 0.9308, 0.2749, 0.0559], ["Se", 0.5996, 0.9448, 0.9927], ["Se", 0.6, 0.9452, 0.1232], ["O", 0.2348, 0.365, 0.6653], ["O", 0.8248, 0.8559, 0.2626], ["O", 0.0399, 0.2971, 0.3288], ["O", 0.5856, 0.2689, 0.8723], ["O", 0.4817, 0.8558, 0.5491], ["O", 0.2622, 0.5518, 0.5558], ["Mg", 0.4304, 0.5751, 0.3264], ["Mg", 0.6682, 0.1472, 0.8445], ["La", 0.82, 0.5355, 0.3642], ["O", 0.5577, 0.7109, 0.3787], ["O", 0.9429, 0.0248, 0.3732], ["Mg", 0.1161, 0.4795, 0.2895], ["La", 0.2775, 0.7657, 0.5958], ["Mg", 0.6748, 0.6173, 0.5299], ["Mg", 0.8394, 0.9378, 0.7651], ["Mg", 0.3561, 0.3456, 0.7249], ["O", 0.6862, 0.8572, 0.7089], ["O", 0.931, 0.4161, 0.5564], ["O", 0.2851, 0.0886, 0.8267], ["Mg", 0.1635, 0.7809, 0.4514], ["La", 0.8615, 0.1177, 0.4323], ["O", 0.7806, 0.1034, 0.526], ["La", 0.962, 0.7981, 0.8419], ["Mg", 0.1774, 0.9801, 0.5759], ["La", 0.6254, 0.8705, 0.6204], ["La", 0.4906, 0.4676, 0.4274], ["O", 0.4121, 0.746, 0.6611], ["O", 0.8101, 0.1523, 0.8905], ["O", 0.9825, 0.4972, 0.3318], ["La", 0.894, 0.0703, 0.2822], ["O", 0.8145, 0.2886, 0.4115], ["O", 0.7151, 0.0112, 0.7963], ["O", 0.5666, 0.4142, 0.5229], ["Mg", 0.5878, 0.0067, 0.5032], ["Mg", 0.994, 0.8635, 0.2883], ["O", 0.2555, 0.937, 0.6354], ["O", 0.1076, 0.0729, 0.281], ["O", 0.0071, 0.909, 0.7574], ["O", 0.5452, 0.1467, 0.4847], ["O", 0.7212, 0.0975, 0.3259], ["O", 0.1684, 0.5908, 0.2265], ["O", 0.3526, 0.6828, 0.8379], ["La", 0.8578, 0.4818, 0.6397], ["O", 0.4925, 0.4009, 0.6602], ["Mg", 0.1503, 0.2014, 0.495], ["Mg", 0.8495, 0.7516, 0.6152], ["O", 0.5924, 0.5253, 0.3295], ["O", 0.9632, 0.1341, 0.7408], ["Mg", 0.7586, 0.9715, 0.8685], ["O", 0.8474, 0.092, 0.6289], ["La", 0.4826, 0.8541, 0.7625], ["O", 0.4378, 0.3269, 0.2385], ["Mg", 0.4391, 0.1224, 0.7782], ["O", 0.1346, 0.9047, 0.4083], ["La", 0.2965, 0.0886, 0.2399], ["Mg", 0.9271, 0.0641, 0.5556], ["O", 0.2802, 0.6187, 0.3284], ["O", 0.1527, 0.7948, 0.8687], ["O", 0.7152, 0.676, 0.7948], ["Mg", 0.0899, 0.3939, 0.5367], ["O", 0.1025, 0.2411, 0.567], ["Mg", 0.3143, 0.4922, 0.8168], ["Mg", 0.9549, 0.8398, 0.5144], ["O", 0.1272, 0.8173, 0.5268], ["Mg", 0.4278, 0.22, 0.5061], ["O", 0.7601, 0.6089, 0.8885], ["O", 0.517, 0.0645, 0.7197], ["Mg", 0.6968, 0.7269, 0.3171], ["O", 0.0903, 0.6355, 0.6469], ["O", 0.3132, 0.2489, 0.4567], ["La", 0.9908, 0.228, 0.828], ["Mg", 0.1683, 0.6654, 0.8222], ["La", 0.2106, 0.5394, 0.7014], ["O", 0.7883, 0.2964, 0.7933], ["O", 0.2587, 0.1408, 0.7099], ["O", 0.8413, 0.2441, 0.2406], ["La", 0.0979, 0.8044, 0.7078], ["O", 0.3204, 0.173, 0.5719], ["La", 0.5702, 0.1391, 0.3824], ["La", 0.7407, 0.362, 0.4879], ["Mg", 0.2553, 0.9514, 0.3504], ["O", 0.8036, 0.7539, 0.4637], ["O", 0.6913, 0.2422, 0.6317], ["Mg", 0.3933, 0.6834, 0.5057], ["O", 0.6763, 0.3067, 0.3112], ["La", 0.0709, 0.1431, 0.6613], ["O", 0.9907, 0.0223, 0.4884], ["O", 0.8505, 0.6622, 0.6791], ["O", 0.9448, 0.3883, 0.6991], ["Mg", 0.6081, 0.6351, 0.8608], ["La", 0.7054, 0.4534, 0.8119], ["Mg", 0.8163, 0.2185, 0.5867], ["O", 0.9841, 0.9334, 0.5913], ["Mg", 0.6488, 0.1559, 0.2632], ["O", 0.0798, 0.3167, 0.4635], ["La", 0.184, 0.1958, 0.3652], ["O", 0.2389, 0.7454, 0.751], ["O", 0.2188, 0.2849, 0.8024], ["O", 0.4032, 0.9156, 0.3546], ["O", 0.6323, 0.3799, 0.4161], ["O", 0.4457, 0.4694, 0.8622], ["O", 0.8531, 0.6395, 0.5569], ["La", 0.7669, 0.1583, 0.7139], ["La", 0.3517, 0.8017, 0.2698], ["O", 0.6149, 0.7959, 0.8886], ["O", 0.1193, 0.4721, 0.8002], ["O", 0.8764, 0.7488, 0.3462], ["O", 0.5224, 0.7118, 0.2682], ["Mg", 0.8571, 0.2993, 0.329], ["O", 0.3137, 0.4202, 0.3719], ["Mg", 0.1534, 0.0942, 0.7781], ["O", 0.5292, 0.6367, 0.4927], ["Mg", 0.3789, 0.2883, 0.838], ["La", 0.1258, 0.4943, 0.4042], ["Mg", 0.5275, 0.3442, 0.3063], ["O", 0.2952, 0.7098, 0.447], ["Mg", 0.9545, 0.4518, 0.7703], ["O", 0.9928, 0.5865, 0.4519], ["La", 0.373, 0.414, 0.5888], ["La", 0.4479, 0.1664, 0.6533], ["O", 0.4029, 0.5442, 0.7455], ["O", 0.478, 0.0058, 0.8277], ["O", 0.6178, 0.9379, 0.438], ["O", 0.4675, 0.0315, 0.2393], ["Mg", 0.9941, 0.614, 0.5277], ["O", 0.9527, 0.6103, 0.793], ["O", 0.6597, 0.6967, 0.6029], ["O", 0.5001, 0.321, 0.7711], ["O", 0.9284, 0.9905, 0.8434], ["Mg", 0.6541, 0.7835, 0.4443], ["O", 0.1784, 0.873, 0.28], ["Mg", 0.3148, 0.961, 0.8638], ["Mg", 0.948, 0.8716, 0.407], ["O", 0.3721, 0.158, 0.3331], ["Mg", 0.4481, 0.7995, 0.3947], ["La", 0.6225, 0.6263, 0.7091], ["H", 0.4714, 0.4109, 0.2202], ["H", 0.5736, 0.723, 0.2367], ["H", 0.0976, 0.5978, 0.2091], ["H", 0.8782, 0.3091, 0.2126], ["H", 0.7608, 0.5713, 0.9222], ["H", 0.5688, 0.7845, 0.9214], ["H", 0.5909, 0.284, 0.9097], ["H", 0.4135, 0.7248, 0.8669]]}, "definitions": "The barrier for holes is the channel's valence edge less the insulator's, and that for electrons is the insulator's conduction edge less the channel's. By our own rule, the glass's valence edge passes over one filled level for every 20 anions, which in oxides usually puts it 0.2 to 0.7 eV under the highest, and with nitrogen can put it further. Its conduction edge passes over up to as many empty levels that are spread over fewer than ten atoms.", "run_times": ["r²SCAN and HSE06 on the channel in our DFT code, 2 runs (3 to 12 atoms): 10 to 58 s each on 16 vCPUs (AMD EPYC).", "melt, quench and vibrations of the glass with PET-MAD, 6 runs (110 atoms): 2,169 to 2,348 s each on 4 vCPUs (AMD EPYC).", "r²SCAN relaxation of the glass in our DFT code, 6 runs (110 atoms): 108 to 551 s each on 16 vCPUs (AMD EPYC).", "levels of the glass in our DFT code, once with HSE06 and twice with dielectric-dependent PBE0, 6 runs (110 atoms): 311 to 497 s each on 16 vCPUs (AMD EPYC).", "melt and quench of the film with PET-MAD, 16 runs (144 atoms): 2,261 to 2,611 s each on 4 vCPUs (AMD EPYC).", "relaxation of the sheet on the film with PET-MAD and D3, 16 runs (180 atoms): 464 to 1,614 s each on 4 vCPUs (AMD EPYC).", "r²SCAN+rVV10 relaxation of the stack in our DFT code, 16 runs (180 atoms): 114 to 231 s each on 16 vCPUs (AMD EPYC)."]}